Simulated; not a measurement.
{"formula": "Ti2Nb10InSn3", "space_group": "Pmmm", "property": "Mössbauer parameters", "of": {"nucleus": "119Sn"}, "method": {"name": "r²SCAN", "program": "dft", "known_error": "In our tests its isomer shifts missed 27 measured ones by 0.12 mm/s on average, and its splittings were typically a quarter off, and too large for tin(II)."}, "notes": ["The parameters are for atoms at rest. Velocities are for the γ ray of 23.87 keV. The splitting has the sign of eQVzz, for the excited level's tabulated quadrupole moment Q of −132 mb (Stone, IAEA, INDC(NDS)-0833, 2021). A site's number counts its element's sites in the structure's order.", "The hyperfine field rests on the calculated magnetic order, leaves out its orbital and dipolar parts, and isn't given as a value. At Sb in Pd₂MnSb it was 15% too large (Phys. Rev. C 13, OSTI 7362589).", "The isomer shift is against CaSnO₃ or SnO₂, from the density at the nucleus by a straight line that is fitted to the measured shifts of 27 sites. How well it ranks similar crystals hasn't been tested.", "Spin–orbit coupling is left out, which can move the gradients at and beside In and Sn. In our tests it moved some heavy elements' by next to nothing, and Bi's in Bi₂Se₃ by over half.", "The gradients are those of the magnetic state, whose order, uneven filling of the orbitals or slight distortion can give a site a gradient or an asymmetry that the structure's symmetry forbids.", "The remaining notes are on the crystal's structure and ground state.", "r²SCAN can give a metal moments that are too large, or that the real one lacks, and can choose the wrong order."], "structure": {"cell": {"a": 5.331, "b": 5.268, "c": 10.572}, "sites": [["Ti", "2i", 0.2489, 0, 0], ["Nb", "2j", 0.2448, 0, 0.5], ["Nb", "2r", 0, 0.5, 0.1216], ["Nb", "2r", 0, 0.5, 0.3737], ["Nb", "4v", 0.5, 0.2475, 0.2497], ["In", "1f", 0.5, 0.5, 0], ["Sn", "1h", 0.5, 0.5, 0.5], ["Sn", "2q", 0, 0, 0.2482]], "relaxed_in": "r²SCAN", "starting_structure": "a calculated one, made by putting other elements into a structure from the Materials Project or the Crystallography Open Database and relaxing it with the learned potential PET-OMat"}, "values": {"sites": {"Sn1": {"isomer_shift_mm_per_s": 1.39, "quadrupole_splitting_mm_per_s": -0.13, "Vzz_1e21_V_per_m2": 1.47, "asymmetry": 0.77, "Vzz_axis": "along a", "contact_hyperfine_field_T": null}, "Sn2": {"isomer_shift_mm_per_s": 1.42, "quadrupole_splitting_mm_per_s": 0.08, "Vzz_1e21_V_per_m2": -0.85, "asymmetry": 0.78, "Vzz_axis": "along b", "contact_hyperfine_field_T": null}}, "mean_isomer_shift_mm_per_s": 1.41}, "ground_state": {"method": "r²SCAN", "program": "dft", "energy_above_hull_meV_per_atom": 27, "magnetic_order": "antiferromagnetic"}, "notes_on_the_results": {"notes": ["At Sn1, a coarser mesh of k-points changes the quadrupole splitting by 0.01 mm/s.", "At Sn1 the calculation gives a contact hyperfine field of zero.", "At Sn2 the calculation gives a contact hyperfine field of size 4.2 T.", "By Löwdin's projections, Sn1's valence shell holds 1.19 s and 3.00 p electrons, of which the p orbital along the axis of Vzz holds 0.99 electrons, and the two across it 1.00 each on average; Sn2's valence shell holds 1.21 s and 3.06 p electrons, of which the p orbital along the axis of Vzz holds 1.02 electrons, and the two across it 1.02 each on average. These counts move charge from anions to cations, so they compare only between sites with like neighbours, and to about 0.03 electron. In our tests an imbalance of under 0.2 electron followed the gradient poorly. In a few test crystals an s electron was worth about +3.6 mm/s of shift, and a p electron −0.4."]}, "run_times": {"this_property": ["r²SCAN single point with electric field gradients, 2 runs (32 atoms, spin-polarised): 84 s (90 k-points) and 2.9 min (200 k-points) on 16 vCPUs (AMD EPYC).", "r²SCAN single point (32 atoms, 160 k-points, spin-polarised): 2.8 min on 16 vCPUs (AMD EPYC).", "Together these used 1.9 vCPU-hours."]}}